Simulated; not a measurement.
{"formula": "Ba5Cd2Sb4O2", "space_group": "C2/m", "property": "band gap under pressure", "method": {"name": "r²SCAN+rVV10, from cells of slightly less and more volume with the shape and atoms relaxed, at 0 K", "program": "dft", "known_error": "In our tests of r²SCAN on nine mostly stiff crystals without moments, the gap's dE/d ln V was on average 1.0 eV from the measured one and its dE/dP 7 meV per GPa, though a soft crystal's error per GPa can be many times that."}, "notes": ["The slopes leave out spin–orbit coupling, which can change them."], "caution": "Some of these results are doubtful; see the notes after them.", "structure": {"cell": {"a": 17.197, "b": 4.945, "c": 12.218, "beta": 132.47}, "sites": [["Ba", "2a", 0, 0, 0], ["Ba", "4i", 0.0268, 0, 0.7043], ["Ba", "4i", 0.3021, 0, 0.6507], ["Cd", "4i", 0.2612, 0, 0.1239], ["Sb", "4i", 0.3649, 0, 0.0097], ["Sb", "4i", 0.3926, 0, 0.4348], ["O", "4i", 0.126, 0, 0.3062]], "relaxed_in": "r²SCAN+rVV10", "starting_structure": "a measured one from the Crystallography Open Database"}, "values": {"gap_slope_with_pressure_meV_per_GPa": -24.6, "gap_slope_with_log_volume_eV": 1.05, "least_direct_gap_slope_with_log_volume_eV": 0.02, "hydrostatic_bulk_modulus_GPa": 42.9}, "ground_state": {"method": "r²SCAN+rVV10", "program": "dft", "energy_above_hull_meV_per_atom": 0, "band_gap_eV": 0.14, "band_gap_with_spin_orbit_eV": 0.12, "magnetic_order": "none"}, "notes_on_the_results": {"notes": ["With 1% less and more volume (steps of 0.01 in ln V), and the shape and atoms relaxed, the pressure changes by +0.44 and −0.42 GPa, which is a bulk modulus of 42.9 GPa. Each 1% of volume changes a by 0.42%, b by 0.07% and c by 0.36%, and the angles too.", "The r²SCAN+rVV10 gap changes by −11 meV when squeezed and by +10 meV when stretched, so dE/d ln V is 1.05 eV and dE/dP is −24.6 meV per GPa.", "The least direct gap changes by −1 meV when squeezed and by −1 meV when stretched, so its dE/d ln V is 0.02 eV and its dE/dP is −0.4 meV per GPa. The two sides differ, so that slope is rough.", "A slope of under 1 eV in the volume is within the method's error, so even its sign is unsure.", "The remaining notes are on the crystal's structure and ground state.", "In r²SCAN+rVV10, a gap as narrow as this crystal's is often half the real one, or less."]}, "run_times": {"this_property": ["r²SCAN+rVV10 relaxation in a fixed cell, 7 runs (13 atoms, 120 k-points): from 19 s (3 steps) to 33 s (6 steps) on 16 vCPUs (AMD EPYC), summing to 2.8 min.", "r²SCAN+rVV10 single point with band energies, 3 runs (13 atoms, 81 k-points, bands at 139 k-points): 18 to 22 s each on 16 vCPUs (AMD EPYC), summing to 61 s.", "Together these used 61 vCPU-minutes."]}}